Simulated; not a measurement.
{"formula": "La8Sb3Te4Se", "space_group": "R-3m", "property": "relaxed structure and formation energy", "method": {"name": "r²SCAN+rVV10", "program": "dft"}, "notes": ["A learned potential took the relaxation's first steps, and DFT finished it. No distortion of lower symmetry was looked for, except any that an order of spins or orbitals brings, so the crystal may be unstable against one.", "The values with spin–orbit coupling rest on a further run, with no atom moved. All the others leave it out.", "The hull is built from a list of measured and predicted phases of these elements, in the same method. Most of those were relaxed by a learned potential and then loosely by DFT, which in a few left the potential's cell as it was.", "The states at the Fermi level are averaged over about 0.1 eV.", "A label such as La1 counts that element's sites, in the structure's order.", "Our list of phases has no other structure of this formula, so none was compared."], "values": {"formation_energy_eV_per_atom": -1.8, "energy_above_hull_meV_per_atom": 10, "cohesive_energy_eV_per_atom": 5.23, "band_gap_eV": 0.0, "states_at_fermi_level_per_eV_per_atom": 0.46, "unenhanced_sommerfeld_coefficient_mJ_per_K2_per_mol_of_atoms": 1.09, "density_g_per_cm3": 6.41, "volume_Å3_per_atom": 33.47, "magnetic_order": "none", "formation_energy_with_spin_orbit_eV_per_atom": -1.798, "band_gap_with_spin_orbit_eV": 0.0, "states_at_fermi_level_with_spin_orbit_per_eV_per_atom": 0.46, "dimensions_of_bonding": 3, "is_polar": false, "nearest_neighbours_Å": {"La–Se": 3.13, "La–Sb": 3.19, "La–Te": 3.26}, "neighbours": {"La1": "3 Sb at 3.19 Å and 3 Te at 3.26 Å", "La2": "1 Se at 3.13 Å, 2 Sb at 3.19 Å and 3 Te (2 at 3.26 and 1 at 3.32 Å) [LaSeTe₃, with angles of 87, 88, 91 and 178°]", "Sb": "6 La at 3.19 Å [octahedron, angles 87 to 93°]", "Te1": "6 La at 3.32 Å [TeLa₆ octahedron]", "Te2": "6 La at 3.26 Å [TeLa₆ octahedron, angles 86 to 94°]", "Se": "6 La at 3.13 Å [SeLa₆ octahedron]"}, "lowest_mixture_of_other_formulas": [{"formula": "La2SbTe", "space_group": "R-3m", "share_of_atoms": 0.5, "formation_energy_eV_per_atom": -1.725, "structure_is_by_analogy": true}, {"formula": "La3SbTe2", "space_group": "Immm", "share_of_atoms": 0.375, "formation_energy_eV_per_atom": -1.768, "structure_is_from": "Alexandria"}, {"formula": "LaSe", "space_group": "Fm-3m", "share_of_atoms": 0.125, "formation_energy_eV_per_atom": -2.274, "structure_is_from": "the Materials Project"}], "energy_above_that_mixture_meV_per_atom": 10}, "structure": {"cell": {"a": 9.095, "c": 22.423}, "sites": [["La", "6c", 0, 0, 0.2475], ["La", "18h", 0.1636, 0.8364, 0.5791], ["Sb", "9d", 0.5, 0, 0.5], ["Te", "3a", 0, 0, 0], ["Te", "9e", 0.5, 0, 0], ["Se", "3b", 0, 0, 0.5]], "relaxed_in": "r²SCAN+rVV10", "before_relaxation": {"source": "a calculated one from the Alexandria database", "space_group": "R-3m", "cell": {"a": 9.124, "c": 22.462}, "sites": [["La", "6c", 0, 0, 0.2477], ["La", "18h", 0.1633, 0.8367, 0.5792], ["Sb", "9d", 0.5, 0, 0.5], ["Te", "3a", 0, 0, 0], ["Te", "9e", 0.5, 0, 0], ["Se", "3b", 0, 0, 0.5]]}}, "notes_on_the_results": {"notes": ["Through its 3 Te, La1 shares edges with 3 La, and corners with 9 La (La–Te–La 89 to 180°). Through its 3 Te and 1 Se, La2 shares edges with 5 La, and corners with 10 La (La–Se/Te–La 89 to 180°). That count leaves out Sb.", "The formation energy is relative to double hcp La, rhombohedral Sb, trigonal Te and trigonal Se.", "No lower state came from starting with parallel or opposed spins."], "on_the_method": {"known_error": "On compounds with a large volume per atom in our tests, it missed measured formation enthalpies by 0.06 eV per atom and volumes by 1.7% on average. Its competing phases and elements may have used any of our builds. Put on one zero, their energies agreed within 0.13 meV per atom in nine of ten, but about one magnetic run in fifty ended in another state."}}, "run_times": {"relaxation_and_ground_state": ["The learned potential PET-MAD, first guess at the structure, which DFT may not use (16 atoms): 11 s on 4 vCPUs (Intel Xeon).", "r²SCAN+rVV10 single point, 2 runs (16 atoms): 26 s (4×4×4 k-mesh, light settings) and 35 s (16 k-points, spin-polarised) on 4 vCPUs (AMD EPYC).", "r²SCAN+rVV10 single point, 9 runs: from 9 s to 30 s (both of those: 16 atoms, 4×4×4 k-mesh, spin-polarised, light settings) on 16 vCPUs, summing to 2.6 min.", "r²SCAN+rVV10 relaxation (16 atoms, 4×4×4 k-mesh, 4 steps): 14 s on 16 vCPUs (AMD EPYC).", "r²SCAN+rVV10 single point with band energies (16 atoms, 108 k-points, bands at 60 k-points): 26 s on 16 vCPUs (AMD EPYC).", "r²SCAN+rVV10 single point with density of states (16 atoms, 50 k-points, 400-point k-mesh for the density of states): 19 s on 16 vCPUs (AMD EPYC).", "r²SCAN+rVV10+SOC single point with density of states (16 atoms, 50 k-points, 400-point k-mesh for the density of states): 61 s on 16 vCPUs (AMD EPYC).", "Together these used 79 vCPU-minutes."]}}